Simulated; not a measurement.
{"series": "Zn on the Hf site of amorphous HfO₂ in a stack of amorphous HfO₂ on amorphous InGa₃Zn₂O₈, by its depth at interface 2, amorphous InGa₃Zn₂O₈ over amorphous HfO₂", "what_changes": "its depth, and with it the local bonds and strain, and the potential of any built-in field, which in a glass is an accident of this small cell", "about": "These values are gathered from the members' own records, and the series may have further members that aren't given here. A pair of members is compared in the methods that have both. The methods disagree on it if two put it in opposite orders, each by more than any stated margin, and it's otherwise too close to tell if one is within that margin. Signs are counted likewise. A percentage is null where the mean size is within the margin. Agreement between methods doesn't show that they're right.", "quantities": [{"quantity": "the level +2/+1, in eV over the valence edge of amorphous InGa₃Zn₂O₈", "methods_and_checks": ["Plane-wave PAW DFT, with waves that fade out about a cutoff of 510 eV and end at 561, the one k-point (¼, ¼, ¼) and 0.01 eV of Gaussian smearing. The meta-GGA r²SCAN and the screened hybrid HSE06 each relaxed all the atoms, at a fixed lattice. Each cell is a periodic stack of 200 to 350 atoms or so, and a charge's images are corrected for in a model of layered dielectrics. Each charge has the lowest form that a search found near that site with the charge kept at the defect. Where a level lies outside the stack's gap, one of its charges is only metastable, and may lie several eV over a form that gives its carrier to the bands. A layer's band edges are calculated apart, in the same functional on a k-mesh, and lined up by the potential at its inner atoms. They are the bulk material's, and lack a thin layer's confinement, though a monolayer's are those of the lone sheet. A crystal's have r²SCAN's shift from spin–orbit coupling, which nothing else has, and a glass's lie in the tails of its bands. Against 10 measured levels of dangling bonds at Si and SiC under SiO₂, HSE06 was 0.58 eV off on average (28% of the gap). That failed our check, as it did no better between like cases than predicting no change. On Si its +1/0 levels were on average 0.31 eV too low (28%), and its 0/−1 levels 0.13 eV too high (12%). On SiC those of a C adatom over a second-layer C, which may not be the measured centre, were 2.01 eV too high (62%). Against 46 measured levels of main-group defects in bulk crystals, placed in the middle of such stacks' channels, HSE06 gave a value for 43, and was 0.13 eV off on average (7% of the gap). That missed our marks, but beat predicting no change between like cases. Against 24 measured levels of transition metals placed likewise, HSE06 was 0.18 eV off on average (13% of the gap). That passed our check. Against 9 measured levels in insulators, which are less surely assigned, HSE06 gave a value for 7, and was 0.54 eV off on average (8% of the insulator's calculated gap), mostly too low. That missed our marks, but beat predicting no change between like cases. Against 36 measured valence offsets at insulators, HSE06 was 0.73 eV off on average (36% of their size), mostly too low. That missed our marks, but beat predicting no change between like cases. HSE06's isotropic hyperfine couplings were a median of 22% from 9 measured ones. That missed our marks, but beat predicting no change between like cases."], "members": [{"member": "5.6 Å into the amorphous HfO₂ from interface 2, amorphous InGa₃Zn₂O₈ over amorphous HfO₂ (at Hf153, which was bonded to seven O)", "note": "In HSE06 these two charges are never the lowest together. In HSE06's charge 0, −1 and −2 the stack has rebonded well beyond the defect, and an atom over 5 Å away has moved by over 1 Å. Its energy and levels include that rearrangement. In HSE06's charge +2 and 0 the stack's own anions have bonded to each other (O97–O127 and O184–O202), which takes two holes. A level that makes such a bond may be the stack's own, and the search reaches it beside only some defects. A cell of twice the area moves HSE06's energy of charge +2 by +0.44 eV and +1 by +0.21 eV, so the values aren't converged to better than that. In a cell of twice the area, charge −1 relaxed to other bonds, which is part of its change there. In HSE06's charge 0 the atoms that have moved or rebonded reach nearly or right across the cell, so that form may need its own periodic images. ", "HSE06": 1.29, "HISS": 1.9, "TASK": 0.09, "r²SCAN": 0.13}, {"member": "2.5 Å into the amorphous HfO₂ from interface 2, amorphous InGa₃Zn₂O₈ over amorphous HfO₂ (at Hf151, which was bonded to six O)", "note": "In HSE06 these two charges are never the lowest together. In HSE06 these atoms have left their sites in the clean stack, by up to 2.1 Å: in charge +3, +2, +1 and 0, O230. The energies and levels of such a charge include that rearrangement. In HSE06's charge 0 the stack has rebonded well beyond the defect, and an atom over 5 Å away has moved by over 1 Å. Its energy and levels include that rearrangement. In HSE06's charge +3, +2 and 0 the stack's own anions have bonded to each other (O106–O192 and O192–O200), which takes two holes. A level that makes such a bond may be the stack's own, and the search reaches it beside only some defects. A cell of twice the area moves HSE06's energy of charge 0 by -0.37 eV and −1 by -0.16 eV, so the values aren't converged to better than that. In a cell of twice the area, charge 0 relaxed to other bonds, which is part of its change there.", "HSE06": 1.72, "HISS": 2.18, "TASK": 0.79, "r²SCAN": 0.67}, {"member": "1.3 Å into the amorphous HfO₂ from interface 2, amorphous InGa₃Zn₂O₈ over amorphous HfO₂ (at Hf149, which was bonded to six O)", "note": "In HSE06 these two charges are never the lowest together. In HSE06's charge +2 the stack's own anions have bonded to each other (O61–O207 and O183–O246), which takes two holes. A level that makes such a bond may be the stack's own, and the search reaches it beside only some defects. A cell of twice the area moves HSE06's energy of charge +2 by +0.16 eV and −2 by -0.16 eV, so the values aren't converged to better than that.", "HSE06": 2.64, "HISS": 3.43}, {"member": "0.9 Å into the amorphous HfO₂ from interface 2, amorphous InGa₃Zn₂O₈ over amorphous HfO₂ (at Hf169, which was bonded to six O)", "note": "In HSE06 these two charges are never the lowest together. In HSE06 these atoms have left their sites in the clean stack, by up to 2.3 Å: in charge +2 and +1, O62. The energies and levels of such a charge include that rearrangement. In charge +1 the atoms ended in different forms in HSE06 and r²SCAN, so part of their difference is one of structure. In HSE06's charge +2 and 0 the stack's own anions have bonded to each other (O62–O98 and O186–O230), which takes two holes. A level that makes such a bond may be the stack's own, and the search reaches it beside only some defects. A cell of twice the area moves HSE06's energy of charge +1 by +0.28 eV, so the values aren't converged to better than that. In HSE06's charge +2 the atoms that have moved or rebonded reach nearly or right across the cell, so that form may need its own periodic images. ", "HSE06": 0.97, "HISS": 1.52, "TASK": -0.43, "r²SCAN": -0.06}], "agreement": {"margin": 0.05, "HISS against HSE06": {"on_each_member's_sign": {"agree": 4, "disagree": 0}, "on_each_pair's_order": {"agree": 6, "disagree": 0}, "mean_difference": 0.603, "mean_absolute_difference_as_percent_of_the_mean_size": 36.4, "mean_absolute_difference_in_changes_between_members_as_percent_of_their_mean_size": 19.3}, "TASK against HSE06": {"on_each_member's_sign": {"agree": 2, "disagree": 1}, "on_each_pair's_order": {"agree": 3, "disagree": 0}, "mean_difference": -1.18, "mean_absolute_difference_as_percent_of_the_mean_size": 88.7, "mean_absolute_difference_in_changes_between_members_as_percent_of_their_mean_size": 62.7}, "r²SCAN against HSE06": {"on_each_member's_sign": {"agree": 2, "disagree": 1}, "on_each_pair's_order": {"agree": 3, "disagree": 0}, "mean_difference": -1.08, "mean_absolute_difference_as_percent_of_the_mean_size": 81.4, "mean_absolute_difference_in_changes_between_members_as_percent_of_their_mean_size": 17.3}}}, {"quantity": "the level +2/0, in eV over the valence edge of amorphous InGa₃Zn₂O₈", "methods_and_checks": ["Plane-wave PAW DFT, with waves that fade out about a cutoff of 510 eV and end at 561, the one k-point (¼, ¼, ¼) and 0.01 eV of Gaussian smearing. The meta-GGA r²SCAN and the screened hybrid HSE06 each relaxed all the atoms, at a fixed lattice. Each cell is a periodic stack of 200 to 350 atoms or so, and a charge's images are corrected for in a model of layered dielectrics. Each charge has the lowest form that a search found near that site with the charge kept at the defect. Where a level lies outside the stack's gap, one of its charges is only metastable, and may lie several eV over a form that gives its carrier to the bands. A layer's band edges are calculated apart, in the same functional on a k-mesh, and lined up by the potential at its inner atoms. They are the bulk material's, and lack a thin layer's confinement, though a monolayer's are those of the lone sheet. A crystal's have r²SCAN's shift from spin–orbit coupling, which nothing else has, and a glass's lie in the tails of its bands. Against 10 measured levels of dangling bonds at Si and SiC under SiO₂, HSE06 was 0.58 eV off on average (28% of the gap). That failed our check, as it did no better between like cases than predicting no change. On Si its +1/0 levels were on average 0.31 eV too low (28%), and its 0/−1 levels 0.13 eV too high (12%). On SiC those of a C adatom over a second-layer C, which may not be the measured centre, were 2.01 eV too high (62%). Against 46 measured levels of main-group defects in bulk crystals, placed in the middle of such stacks' channels, HSE06 gave a value for 43, and was 0.13 eV off on average (7% of the gap). That missed our marks, but beat predicting no change between like cases. Against 24 measured levels of transition metals placed likewise, HSE06 was 0.18 eV off on average (13% of the gap). That passed our check. Against 9 measured levels in insulators, which are less surely assigned, HSE06 gave a value for 7, and was 0.54 eV off on average (8% of the insulator's calculated gap), mostly too low. That missed our marks, but beat predicting no change between like cases. Against 36 measured valence offsets at insulators, HSE06 was 0.73 eV off on average (36% of their size), mostly too low. That missed our marks, but beat predicting no change between like cases. HSE06's isotropic hyperfine couplings were a median of 22% from 9 measured ones. That missed our marks, but beat predicting no change between like cases."], "members": [{"member": "5.6 Å into the amorphous HfO₂ from interface 2, amorphous InGa₃Zn₂O₈ over amorphous HfO₂ (at Hf153, which was bonded to seven O)", "note": "In HSE06's charge 0, −1 and −2 the stack has rebonded well beyond the defect, and an atom over 5 Å away has moved by over 1 Å. Its energy and levels include that rearrangement. In HSE06's charge +2 and 0 the stack's own anions have bonded to each other (O97–O127 and O184–O202), which takes two holes. A level that makes such a bond may be the stack's own, and the search reaches it beside only some defects. A cell of twice the area moves HSE06's energy of charge +2 by +0.44 eV and +1 by +0.21 eV, so the values aren't converged to better than that. In a cell of twice the area, charge −1 relaxed to other bonds, which is part of its change there. In HSE06's charge 0 the atoms that have moved or rebonded reach nearly or right across the cell, so that form may need its own periodic images. ", "HSE06": 0.91, "HISS": 1.35, "TASK": -0.13, "r²SCAN": -0.01}, {"member": "2.5 Å into the amorphous HfO₂ from interface 2, amorphous InGa₃Zn₂O₈ over amorphous HfO₂ (at Hf151, which was bonded to six O)", "note": "In HSE06 these atoms have left their sites in the clean stack, by up to 2.1 Å: in charge +3, +2, +1 and 0, O230. The energies and levels of such a charge include that rearrangement. In HSE06's charge 0 the stack has rebonded well beyond the defect, and an atom over 5 Å away has moved by over 1 Å. Its energy and levels include that rearrangement. In HSE06's charge +3, +2 and 0 the stack's own anions have bonded to each other (O106–O192 and O192–O200), which takes two holes. A level that makes such a bond may be the stack's own, and the search reaches it beside only some defects. A cell of twice the area moves HSE06's energy of charge 0 by -0.37 eV and −1 by -0.16 eV, so the values aren't converged to better than that. In a cell of twice the area, charge 0 relaxed to other bonds, which is part of its change there.", "HSE06": 1.26, "HISS": 1.75, "TASK": 0.28, "r²SCAN": 0.29}, {"member": "0.9 Å into the amorphous HfO₂ from interface 2, amorphous InGa₃Zn₂O₈ over amorphous HfO₂ (at Hf169, which was bonded to six O)", "note": "In HSE06 these atoms have left their sites in the clean stack, by up to 2.3 Å: in charge +2 and +1, O62. The energies and levels of such a charge include that rearrangement. In charge +1 the atoms ended in different forms in HSE06 and r²SCAN, so part of their difference is one of structure. In HSE06's charge +2 and 0 the stack's own anions have bonded to each other (O62–O98 and O186–O230), which takes two holes. A level that makes such a bond may be the stack's own, and the search reaches it beside only some defects. A cell of twice the area moves HSE06's energy of charge +1 by +0.28 eV, so the values aren't converged to better than that. In HSE06's charge +2 the atoms that have moved or rebonded reach nearly or right across the cell, so that form may need its own periodic images. ", "HSE06": 0.54, "HISS": 1.02, "TASK": -0.47, "r²SCAN": -0.41}], "agreement": {"margin": 0.05, "HISS against HSE06": {"on_each_member's_sign": {"agree": 3, "disagree": 0}, "on_each_pair's_order": {"agree": 3, "disagree": 0}, "mean_difference": 0.47, "mean_absolute_difference_as_percent_of_the_mean_size": 52.0, "mean_absolute_difference_in_changes_between_members_as_percent_of_their_mean_size": 6.9}, "TASK against HSE06": {"on_each_member's_sign": {"agree": 1, "disagree": 2}, "on_each_pair's_order": {"agree": 3, "disagree": 0}, "mean_difference": -1.01, "mean_absolute_difference_as_percent_of_the_mean_size": 111.8, "mean_absolute_difference_in_changes_between_members_as_percent_of_their_mean_size": 8.3}, "r²SCAN against HSE06": {"on_each_member's_sign": {"agree": 1, "disagree": 1, "too_close_to_tell": 1}, "on_each_pair's_order": {"agree": 3, "disagree": 0}, "mean_difference": -0.947, "mean_absolute_difference_as_percent_of_the_mean_size": 104.8, "mean_absolute_difference_in_changes_between_members_as_percent_of_their_mean_size": 6.9}}}, {"quantity": "the level +1/0, in eV over the valence edge of amorphous InGa₃Zn₂O₈", "methods_and_checks": ["Plane-wave PAW DFT, with waves that fade out about a cutoff of 510 eV and end at 561, the one k-point (¼, ¼, ¼) and 0.01 eV of Gaussian smearing. The meta-GGA r²SCAN and the screened hybrid HSE06 each relaxed all the atoms, at a fixed lattice. Each cell is a periodic stack of 200 to 350 atoms or so, and a charge's images are corrected for in a model of layered dielectrics. Each charge has the lowest form that a search found near that site with the charge kept at the defect. Where a level lies outside the stack's gap, one of its charges is only metastable, and may lie several eV over a form that gives its carrier to the bands. A layer's band edges are calculated apart, in the same functional on a k-mesh, and lined up by the potential at its inner atoms. They are the bulk material's, and lack a thin layer's confinement, though a monolayer's are those of the lone sheet. A crystal's have r²SCAN's shift from spin–orbit coupling, which nothing else has, and a glass's lie in the tails of its bands. Against 10 measured levels of dangling bonds at Si and SiC under SiO₂, HSE06 was 0.58 eV off on average (28% of the gap). That failed our check, as it did no better between like cases than predicting no change. On Si its +1/0 levels were on average 0.31 eV too low (28%), and its 0/−1 levels 0.13 eV too high (12%). On SiC those of a C adatom over a second-layer C, which may not be the measured centre, were 2.01 eV too high (62%). Against 46 measured levels of main-group defects in bulk crystals, placed in the middle of such stacks' channels, HSE06 gave a value for 43, and was 0.13 eV off on average (7% of the gap). That missed our marks, but beat predicting no change between like cases. Against 24 measured levels of transition metals placed likewise, HSE06 was 0.18 eV off on average (13% of the gap). That passed our check. Against 9 measured levels in insulators, which are less surely assigned, HSE06 gave a value for 7, and was 0.54 eV off on average (8% of the insulator's calculated gap), mostly too low. That missed our marks, but beat predicting no change between like cases. Against 36 measured valence offsets at insulators, HSE06 was 0.73 eV off on average (36% of their size), mostly too low. That missed our marks, but beat predicting no change between like cases. HSE06's isotropic hyperfine couplings were a median of 22% from 9 measured ones. That missed our marks, but beat predicting no change between like cases."], "members": [{"member": "5.6 Å into the amorphous HfO₂ from interface 2, amorphous InGa₃Zn₂O₈ over amorphous HfO₂ (at Hf153, which was bonded to seven O)", "note": "In HSE06 these two charges are never the lowest together. In HSE06's charge 0, −1 and −2 the stack has rebonded well beyond the defect, and an atom over 5 Å away has moved by over 1 Å. Its energy and levels include that rearrangement. In HSE06's charge +2 and 0 the stack's own anions have bonded to each other (O97–O127 and O184–O202), which takes two holes. A level that makes such a bond may be the stack's own, and the search reaches it beside only some defects. A cell of twice the area moves HSE06's energy of charge +2 by +0.44 eV and +1 by +0.21 eV, so the values aren't converged to better than that. In a cell of twice the area, charge −1 relaxed to other bonds, which is part of its change there. In HSE06's charge 0 the atoms that have moved or rebonded reach nearly or right across the cell, so that form may need its own periodic images. ", "HSE06": 0.53, "TASK": -0.35, "r²SCAN": -0.16}, {"member": "2.5 Å into the amorphous HfO₂ from interface 2, amorphous InGa₃Zn₂O₈ over amorphous HfO₂ (at Hf151, which was bonded to six O)", "note": "In HSE06 these two charges are never the lowest together. In HSE06 these atoms have left their sites in the clean stack, by up to 2.1 Å: in charge +3, +2, +1 and 0, O230. The energies and levels of such a charge include that rearrangement. In HSE06's charge 0 the stack has rebonded well beyond the defect, and an atom over 5 Å away has moved by over 1 Å. Its energy and levels include that rearrangement. In HSE06's charge +3, +2 and 0 the stack's own anions have bonded to each other (O106–O192 and O192–O200), which takes two holes. A level that makes such a bond may be the stack's own, and the search reaches it beside only some defects. A cell of twice the area moves HSE06's energy of charge 0 by -0.37 eV and −1 by -0.16 eV, so the values aren't converged to better than that. In a cell of twice the area, charge 0 relaxed to other bonds, which is part of its change there.", "r²SCAN": -0.08}, {"member": "1.3 Å into the amorphous HfO₂ from interface 2, amorphous InGa₃Zn₂O₈ over amorphous HfO₂ (at Hf149, which was bonded to six O)", "note": "In HSE06 these two charges are never the lowest together. In HSE06's charge +2 the stack's own anions have bonded to each other (O61–O207 and O183–O246), which takes two holes. A level that makes such a bond may be the stack's own, and the search reaches it beside only some defects. A cell of twice the area moves HSE06's energy of charge +2 by +0.16 eV and −2 by -0.16 eV, so the values aren't converged to better than that.", "HSE06": 0.6, "HISS": 0.96}, {"member": "0.9 Å into the amorphous HfO₂ from interface 2, amorphous InGa₃Zn₂O₈ over amorphous HfO₂ (at Hf169, which was bonded to six O)", "note": "In HSE06 these two charges are never the lowest together. In HSE06 these atoms have left their sites in the clean stack, by up to 2.3 Å: in charge +2 and +1, O62. The energies and levels of such a charge include that rearrangement. In charge +1 the atoms ended in different forms in HSE06 and r²SCAN, so part of their difference is one of structure. In HSE06's charge +2 and 0 the stack's own anions have bonded to each other (O62–O98 and O186–O230), which takes two holes. A level that makes such a bond may be the stack's own, and the search reaches it beside only some defects. A cell of twice the area moves HSE06's energy of charge +1 by +0.28 eV, so the values aren't converged to better than that. In HSE06's charge +2 the atoms that have moved or rebonded reach nearly or right across the cell, so that form may need its own periodic images. ", "HSE06": 0.1, "HISS": 0.52, "TASK": -0.5, "r²SCAN": -0.76}]}, {"quantity": "the level 0/−1, in eV over the valence edge of amorphous InGa₃Zn₂O₈", "methods_and_checks": ["Plane-wave PAW DFT, with waves that fade out about a cutoff of 510 eV and end at 561, the one k-point (¼, ¼, ¼) and 0.01 eV of Gaussian smearing. The meta-GGA r²SCAN and the screened hybrid HSE06 each relaxed all the atoms, at a fixed lattice. Each cell is a periodic stack of 200 to 350 atoms or so, and a charge's images are corrected for in a model of layered dielectrics. Each charge has the lowest form that a search found near that site with the charge kept at the defect. Where a level lies outside the stack's gap, one of its charges is only metastable, and may lie several eV over a form that gives its carrier to the bands. A layer's band edges are calculated apart, in the same functional on a k-mesh, and lined up by the potential at its inner atoms. They are the bulk material's, and lack a thin layer's confinement, though a monolayer's are those of the lone sheet. A crystal's have r²SCAN's shift from spin–orbit coupling, which nothing else has, and a glass's lie in the tails of its bands. Against 10 measured levels of dangling bonds at Si and SiC under SiO₂, HSE06 was 0.58 eV off on average (28% of the gap). That failed our check, as it did no better between like cases than predicting no change. On Si its +1/0 levels were on average 0.31 eV too low (28%), and its 0/−1 levels 0.13 eV too high (12%). On SiC those of a C adatom over a second-layer C, which may not be the measured centre, were 2.01 eV too high (62%). Against 46 measured levels of main-group defects in bulk crystals, placed in the middle of such stacks' channels, HSE06 gave a value for 43, and was 0.13 eV off on average (7% of the gap). That missed our marks, but beat predicting no change between like cases. Against 24 measured levels of transition metals placed likewise, HSE06 was 0.18 eV off on average (13% of the gap). That passed our check. Against 9 measured levels in insulators, which are less surely assigned, HSE06 gave a value for 7, and was 0.54 eV off on average (8% of the insulator's calculated gap), mostly too low. That missed our marks, but beat predicting no change between like cases. Against 36 measured valence offsets at insulators, HSE06 was 0.73 eV off on average (36% of their size), mostly too low. That missed our marks, but beat predicting no change between like cases. HSE06's isotropic hyperfine couplings were a median of 22% from 9 measured ones. That missed our marks, but beat predicting no change between like cases."], "members": [{"member": "5.6 Å into the amorphous HfO₂ from interface 2, amorphous InGa₃Zn₂O₈ over amorphous HfO₂ (at Hf153, which was bonded to seven O)", "note": "In HSE06 these two charges are never the lowest together. In HSE06's charge 0, −1 and −2 the stack has rebonded well beyond the defect, and an atom over 5 Å away has moved by over 1 Å. Its energy and levels include that rearrangement. In HSE06's charge +2 and 0 the stack's own anions have bonded to each other (O97–O127 and O184–O202), which takes two holes. A level that makes such a bond may be the stack's own, and the search reaches it beside only some defects. A cell of twice the area moves HSE06's energy of charge +2 by +0.44 eV and +1 by +0.21 eV, so the values aren't converged to better than that. In a cell of twice the area, charge −1 relaxed to other bonds, which is part of its change there. In HSE06's charge 0 the atoms that have moved or rebonded reach nearly or right across the cell, so that form may need its own periodic images. ", "HSE06": 1.57, "HISS": 2.2, "TASK": 0.38, "r²SCAN": 0.42}, {"member": "2.5 Å into the amorphous HfO₂ from interface 2, amorphous InGa₃Zn₂O₈ over amorphous HfO₂ (at Hf151, which was bonded to six O)", "note": "In HSE06 these two charges are never the lowest together. In HSE06 these atoms have left their sites in the clean stack, by up to 2.1 Å: in charge +3, +2, +1 and 0, O230. The energies and levels of such a charge include that rearrangement. In HSE06's charge 0 the stack has rebonded well beyond the defect, and an atom over 5 Å away has moved by over 1 Å. Its energy and levels include that rearrangement. In HSE06's charge +3, +2 and 0 the stack's own anions have bonded to each other (O106–O192 and O192–O200), which takes two holes. A level that makes such a bond may be the stack's own, and the search reaches it beside only some defects. A cell of twice the area moves HSE06's energy of charge 0 by -0.37 eV and −1 by -0.16 eV, so the values aren't converged to better than that. In a cell of twice the area, charge 0 relaxed to other bonds, which is part of its change there.", "HSE06": 2.38, "HISS": 2.85, "TASK": 1.16, "r²SCAN": 1.2}, {"member": "1.3 Å into the amorphous HfO₂ from interface 2, amorphous InGa₃Zn₂O₈ over amorphous HfO₂ (at Hf149, which was bonded to six O)", "note": "In HSE06 these two charges are never the lowest together. In HSE06's charge +2 the stack's own anions have bonded to each other (O61–O207 and O183–O246), which takes two holes. A level that makes such a bond may be the stack's own, and the search reaches it beside only some defects. A cell of twice the area moves HSE06's energy of charge +2 by +0.16 eV and −2 by -0.16 eV, so the values aren't converged to better than that.", "HSE06": 1.22, "HISS": 1.63, "TASK": 0.33, "r²SCAN": 0.43}, {"member": "0.9 Å into the amorphous HfO₂ from interface 2, amorphous InGa₃Zn₂O₈ over amorphous HfO₂ (at Hf169, which was bonded to six O)", "note": "In HSE06 these two charges are never the lowest together. In HSE06 these atoms have left their sites in the clean stack, by up to 2.3 Å: in charge +2 and +1, O62. The energies and levels of such a charge include that rearrangement. In charge +1 the atoms ended in different forms in HSE06 and r²SCAN, so part of their difference is one of structure. In HSE06's charge +2 and 0 the stack's own anions have bonded to each other (O62–O98 and O186–O230), which takes two holes. A level that makes such a bond may be the stack's own, and the search reaches it beside only some defects. A cell of twice the area moves HSE06's energy of charge +1 by +0.28 eV, so the values aren't converged to better than that. In HSE06's charge +2 the atoms that have moved or rebonded reach nearly or right across the cell, so that form may need its own periodic images. ", "HSE06": 2.06, "HISS": 2.71, "TASK": 0.71, "r²SCAN": 0.78}], "agreement": {"margin": 0.05, "HISS against HSE06": {"on_each_member's_sign": {"agree": 4, "disagree": 0}, "on_each_pair's_order": {"agree": 6, "disagree": 0}, "mean_difference": 0.54, "mean_absolute_difference_as_percent_of_the_mean_size": 29.9, "mean_absolute_difference_in_changes_between_members_as_percent_of_their_mean_size": 22.2}, "TASK against HSE06": {"on_each_member's_sign": {"agree": 4, "disagree": 0}, "on_each_pair's_order": {"agree": 5, "disagree": 0, "too_close_to_tell": 1}, "mean_difference": -1.16, "mean_absolute_difference_as_percent_of_the_mean_size": 64.3, "mean_absolute_difference_in_changes_between_members_as_percent_of_their_mean_size": 35.5}, "r²SCAN against HSE06": {"on_each_member's_sign": {"agree": 4, "disagree": 0}, "on_each_pair's_order": {"agree": 5, "disagree": 0, "too_close_to_tell": 1}, "mean_difference": -1.1, "mean_absolute_difference_as_percent_of_the_mean_size": 60.9, "mean_absolute_difference_in_changes_between_members_as_percent_of_their_mean_size": 37.8}}}, {"quantity": "the level 0/−2, in eV over the valence edge of amorphous InGa₃Zn₂O₈", "methods_and_checks": ["Plane-wave PAW DFT, with waves that fade out about a cutoff of 510 eV and end at 561, the one k-point (¼, ¼, ¼) and 0.01 eV of Gaussian smearing. The meta-GGA r²SCAN and the screened hybrid HSE06 each relaxed all the atoms, at a fixed lattice. Each cell is a periodic stack of 200 to 350 atoms or so, and a charge's images are corrected for in a model of layered dielectrics. Each charge has the lowest form that a search found near that site with the charge kept at the defect. Where a level lies outside the stack's gap, one of its charges is only metastable, and may lie several eV over a form that gives its carrier to the bands. A layer's band edges are calculated apart, in the same functional on a k-mesh, and lined up by the potential at its inner atoms. They are the bulk material's, and lack a thin layer's confinement, though a monolayer's are those of the lone sheet. A crystal's have r²SCAN's shift from spin–orbit coupling, which nothing else has, and a glass's lie in the tails of its bands. Against 10 measured levels of dangling bonds at Si and SiC under SiO₂, HSE06 was 0.58 eV off on average (28% of the gap). That failed our check, as it did no better between like cases than predicting no change. On Si its +1/0 levels were on average 0.31 eV too low (28%), and its 0/−1 levels 0.13 eV too high (12%). On SiC those of a C adatom over a second-layer C, which may not be the measured centre, were 2.01 eV too high (62%). Against 46 measured levels of main-group defects in bulk crystals, placed in the middle of such stacks' channels, HSE06 gave a value for 43, and was 0.13 eV off on average (7% of the gap). That missed our marks, but beat predicting no change between like cases. Against 24 measured levels of transition metals placed likewise, HSE06 was 0.18 eV off on average (13% of the gap). That passed our check. Against 9 measured levels in insulators, which are less surely assigned, HSE06 gave a value for 7, and was 0.54 eV off on average (8% of the insulator's calculated gap), mostly too low. That missed our marks, but beat predicting no change between like cases. Against 36 measured valence offsets at insulators, HSE06 was 0.73 eV off on average (36% of their size), mostly too low. That missed our marks, but beat predicting no change between like cases. HSE06's isotropic hyperfine couplings were a median of 22% from 9 measured ones. That missed our marks, but beat predicting no change between like cases."], "members": [{"member": "5.6 Å into the amorphous HfO₂ from interface 2, amorphous InGa₃Zn₂O₈ over amorphous HfO₂ (at Hf153, which was bonded to seven O)", "note": "In HSE06's charge 0, −1 and −2 the stack has rebonded well beyond the defect, and an atom over 5 Å away has moved by over 1 Å. Its energy and levels include that rearrangement. In HSE06's charge +2 and 0 the stack's own anions have bonded to each other (O97–O127 and O184–O202), which takes two holes. A level that makes such a bond may be the stack's own, and the search reaches it beside only some defects. A cell of twice the area moves HSE06's energy of charge +2 by +0.44 eV and +1 by +0.21 eV, so the values aren't converged to better than that. In a cell of twice the area, charge −1 relaxed to other bonds, which is part of its change there. In HSE06's charge 0 the atoms that have moved or rebonded reach nearly or right across the cell, so that form may need its own periodic images. ", "HSE06": 1.35, "HISS": 1.88, "TASK": 0.32, "r²SCAN": 0.42}, {"member": "2.5 Å into the amorphous HfO₂ from interface 2, amorphous InGa₃Zn₂O₈ over amorphous HfO₂ (at Hf151, which was bonded to six O)", "note": "In HSE06 these atoms have left their sites in the clean stack, by up to 2.1 Å: in charge +3, +2, +1 and 0, O230. The energies and levels of such a charge include that rearrangement. In HSE06's charge 0 the stack has rebonded well beyond the defect, and an atom over 5 Å away has moved by over 1 Å. Its energy and levels include that rearrangement. In HSE06's charge +3, +2 and 0 the stack's own anions have bonded to each other (O106–O192 and O192–O200), which takes two holes. A level that makes such a bond may be the stack's own, and the search reaches it beside only some defects. A cell of twice the area moves HSE06's energy of charge 0 by -0.37 eV and −1 by -0.16 eV, so the values aren't converged to better than that. In a cell of twice the area, charge 0 relaxed to other bonds, which is part of its change there.", "HSE06": 1.76, "HISS": 2.25, "TASK": 0.79}, {"member": "0.9 Å into the amorphous HfO₂ from interface 2, amorphous InGa₃Zn₂O₈ over amorphous HfO₂ (at Hf169, which was bonded to six O)", "note": "In HSE06 these atoms have left their sites in the clean stack, by up to 2.3 Å: in charge +2 and +1, O62. The energies and levels of such a charge include that rearrangement. In charge +1 the atoms ended in different forms in HSE06 and r²SCAN, so part of their difference is one of structure. In HSE06's charge +2 and 0 the stack's own anions have bonded to each other (O62–O98 and O186–O230), which takes two holes. A level that makes such a bond may be the stack's own, and the search reaches it beside only some defects. A cell of twice the area moves HSE06's energy of charge +1 by +0.28 eV, so the values aren't converged to better than that. In HSE06's charge +2 the atoms that have moved or rebonded reach nearly or right across the cell, so that form may need its own periodic images. ", "HSE06": 1.7, "HISS": 2.26, "TASK": 0.63, "r²SCAN": 0.72}]}, {"quantity": "the level −1/−2, in eV over the valence edge of amorphous InGa₃Zn₂O₈", "methods_and_checks": ["Plane-wave PAW DFT, with waves that fade out about a cutoff of 510 eV and end at 561, the one k-point (¼, ¼, ¼) and 0.01 eV of Gaussian smearing. The meta-GGA r²SCAN and the screened hybrid HSE06 each relaxed all the atoms, at a fixed lattice. Each cell is a periodic stack of 200 to 350 atoms or so, and a charge's images are corrected for in a model of layered dielectrics. Each charge has the lowest form that a search found near that site with the charge kept at the defect. Where a level lies outside the stack's gap, one of its charges is only metastable, and may lie several eV over a form that gives its carrier to the bands. A layer's band edges are calculated apart, in the same functional on a k-mesh, and lined up by the potential at its inner atoms. They are the bulk material's, and lack a thin layer's confinement, though a monolayer's are those of the lone sheet. A crystal's have r²SCAN's shift from spin–orbit coupling, which nothing else has, and a glass's lie in the tails of its bands. Against 10 measured levels of dangling bonds at Si and SiC under SiO₂, HSE06 was 0.58 eV off on average (28% of the gap). That failed our check, as it did no better between like cases than predicting no change. On Si its +1/0 levels were on average 0.31 eV too low (28%), and its 0/−1 levels 0.13 eV too high (12%). On SiC those of a C adatom over a second-layer C, which may not be the measured centre, were 2.01 eV too high (62%). Against 46 measured levels of main-group defects in bulk crystals, placed in the middle of such stacks' channels, HSE06 gave a value for 43, and was 0.13 eV off on average (7% of the gap). That missed our marks, but beat predicting no change between like cases. Against 24 measured levels of transition metals placed likewise, HSE06 was 0.18 eV off on average (13% of the gap). That passed our check. Against 9 measured levels in insulators, which are less surely assigned, HSE06 gave a value for 7, and was 0.54 eV off on average (8% of the insulator's calculated gap), mostly too low. That missed our marks, but beat predicting no change between like cases. Against 36 measured valence offsets at insulators, HSE06 was 0.73 eV off on average (36% of their size), mostly too low. That missed our marks, but beat predicting no change between like cases. HSE06's isotropic hyperfine couplings were a median of 22% from 9 measured ones. That missed our marks, but beat predicting no change between like cases."], "members": [{"member": "5.6 Å into the amorphous HfO₂ from interface 2, amorphous InGa₃Zn₂O₈ over amorphous HfO₂ (at Hf153, which was bonded to seven O)", "note": "In HSE06 these two charges are never the lowest together. In HSE06's charge 0, −1 and −2 the stack has rebonded well beyond the defect, and an atom over 5 Å away has moved by over 1 Å. Its energy and levels include that rearrangement. In HSE06's charge +2 and 0 the stack's own anions have bonded to each other (O97–O127 and O184–O202), which takes two holes. A level that makes such a bond may be the stack's own, and the search reaches it beside only some defects. A cell of twice the area moves HSE06's energy of charge +2 by +0.44 eV and +1 by +0.21 eV, so the values aren't converged to better than that. In a cell of twice the area, charge −1 relaxed to other bonds, which is part of its change there. In HSE06's charge 0 the atoms that have moved or rebonded reach nearly or right across the cell, so that form may need its own periodic images. ", "HSE06": 1.14, "HISS": 1.56, "TASK": 0.26, "r²SCAN": 0.41}, {"member": "2.5 Å into the amorphous HfO₂ from interface 2, amorphous InGa₃Zn₂O₈ over amorphous HfO₂ (at Hf151, which was bonded to six O)", "note": "In HSE06 these two charges are never the lowest together. In HSE06 these atoms have left their sites in the clean stack, by up to 2.1 Å: in charge +3, +2, +1 and 0, O230. The energies and levels of such a charge include that rearrangement. In HSE06's charge 0 the stack has rebonded well beyond the defect, and an atom over 5 Å away has moved by over 1 Å. Its energy and levels include that rearrangement. In HSE06's charge +3, +2 and 0 the stack's own anions have bonded to each other (O106–O192 and O192–O200), which takes two holes. A level that makes such a bond may be the stack's own, and the search reaches it beside only some defects. A cell of twice the area moves HSE06's energy of charge 0 by -0.37 eV and −1 by -0.16 eV, so the values aren't converged to better than that. In a cell of twice the area, charge 0 relaxed to other bonds, which is part of its change there.", "HSE06": 1.15, "HISS": 1.66, "TASK": 0.41, "r²SCAN": 0.41}, {"member": "1.3 Å into the amorphous HfO₂ from interface 2, amorphous InGa₃Zn₂O₈ over amorphous HfO₂ (at Hf149, which was bonded to six O)", "note": "In HSE06 these two charges are never the lowest together. In HSE06's charge +2 the stack's own anions have bonded to each other (O61–O207 and O183–O246), which takes two holes. A level that makes such a bond may be the stack's own, and the search reaches it beside only some defects. A cell of twice the area moves HSE06's energy of charge +2 by +0.16 eV and −2 by -0.16 eV, so the values aren't converged to better than that.", "HSE06": 1.3, "HISS": 1.84, "TASK": 0.4, "r²SCAN": 0.57}, {"member": "0.9 Å into the amorphous HfO₂ from interface 2, amorphous InGa₃Zn₂O₈ over amorphous HfO₂ (at Hf169, which was bonded to six O)", "note": "In HSE06 these two charges are never the lowest together. In HSE06 these atoms have left their sites in the clean stack, by up to 2.3 Å: in charge +2 and +1, O62. The energies and levels of such a charge include that rearrangement. In charge +1 the atoms ended in different forms in HSE06 and r²SCAN, so part of their difference is one of structure. In HSE06's charge +2 and 0 the stack's own anions have bonded to each other (O62–O98 and O186–O230), which takes two holes. A level that makes such a bond may be the stack's own, and the search reaches it beside only some defects. A cell of twice the area moves HSE06's energy of charge +1 by +0.28 eV, so the values aren't converged to better than that. In HSE06's charge +2 the atoms that have moved or rebonded reach nearly or right across the cell, so that form may need its own periodic images. ", "HSE06": 1.34, "HISS": 1.82, "TASK": 0.54, "r²SCAN": 0.66}], "agreement": {"margin": 0.05, "HISS against HSE06": {"on_each_member's_sign": {"agree": 4, "disagree": 0}, "on_each_pair's_order": {"agree": 4, "disagree": 0, "too_close_to_tell": 2}, "mean_difference": 0.488, "mean_absolute_difference_as_percent_of_the_mean_size": 39.6, "mean_absolute_difference_in_changes_between_members_as_percent_of_their_mean_size": 52.0}, "TASK against HSE06": {"on_each_member's_sign": {"agree": 4, "disagree": 0}, "on_each_pair's_order": {"agree": 3, "disagree": 0, "too_close_to_tell": 3}, "mean_difference": -0.83, "mean_absolute_difference_as_percent_of_the_mean_size": 67.3, "mean_absolute_difference_in_changes_between_members_as_percent_of_their_mean_size": 74.7}, "r²SCAN against HSE06": {"on_each_member's_sign": {"agree": 4, "disagree": 0}, "on_each_pair's_order": {"agree": 4, "disagree": 0, "too_close_to_tell": 2}, "mean_difference": -0.72, "mean_absolute_difference_as_percent_of_the_mean_size": 58.4, "mean_absolute_difference_in_changes_between_members_as_percent_of_their_mean_size": 24.0}}}, {"quantity": "the formation energy of charge +2, in eV, with atoms exchanged with their elements and the Fermi level at the valence edge of amorphous InGa₃Zn₂O₈", "methods_and_checks": ["Plane-wave PAW DFT, with waves that fade out about a cutoff of 510 eV and end at 561, the one k-point (¼, ¼, ¼) and 0.01 eV of Gaussian smearing. The meta-GGA r²SCAN and the screened hybrid HSE06 each relaxed all the atoms, at a fixed lattice. Each cell is a periodic stack of 200 to 350 atoms or so, and a charge's images are corrected for in a model of layered dielectrics. Each charge has the lowest form that a search found near that site with the charge kept at the defect. Where a level lies outside the stack's gap, one of its charges is only metastable, and may lie several eV over a form that gives its carrier to the bands. A layer's band edges are calculated apart, in the same functional on a k-mesh, and lined up by the potential at its inner atoms. They are the bulk material's, and lack a thin layer's confinement, though a monolayer's are those of the lone sheet. A crystal's have r²SCAN's shift from spin–orbit coupling, which nothing else has, and a glass's lie in the tails of its bands. Against 10 measured levels of dangling bonds at Si and SiC under SiO₂, HSE06 was 0.58 eV off on average (28% of the gap). That failed our check, as it did no better between like cases than predicting no change. On Si its +1/0 levels were on average 0.31 eV too low (28%), and its 0/−1 levels 0.13 eV too high (12%). On SiC those of a C adatom over a second-layer C, which may not be the measured centre, were 2.01 eV too high (62%). Against 46 measured levels of main-group defects in bulk crystals, placed in the middle of such stacks' channels, HSE06 gave a value for 43, and was 0.13 eV off on average (7% of the gap). That missed our marks, but beat predicting no change between like cases. Against 24 measured levels of transition metals placed likewise, HSE06 was 0.18 eV off on average (13% of the gap). That passed our check. Against 9 measured levels in insulators, which are less surely assigned, HSE06 gave a value for 7, and was 0.54 eV off on average (8% of the insulator's calculated gap), mostly too low. That missed our marks, but beat predicting no change between like cases. Against 36 measured valence offsets at insulators, HSE06 was 0.73 eV off on average (36% of their size), mostly too low. That missed our marks, but beat predicting no change between like cases. HSE06's isotropic hyperfine couplings were a median of 22% from 9 measured ones. That missed our marks, but beat predicting no change between like cases."], "members": [{"member": "5.6 Å into the amorphous HfO₂ from interface 2, amorphous InGa₃Zn₂O₈ over amorphous HfO₂ (at Hf153, which was bonded to seven O)", "note": "In HSE06's charge 0, −1 and −2 the stack has rebonded well beyond the defect, and an atom over 5 Å away has moved by over 1 Å. Its energy and levels include that rearrangement. In HSE06's charge +2 and 0 the stack's own anions have bonded to each other (O97–O127 and O184–O202), which takes two holes. A level that makes such a bond may be the stack's own, and the search reaches it beside only some defects. A cell of twice the area moves HSE06's energy of charge +2 by +0.44 eV and +1 by +0.21 eV, so the values aren't converged to better than that. In a cell of twice the area, charge −1 relaxed to other bonds, which is part of its change there. In HSE06's charge 0 the atoms that have moved or rebonded reach nearly or right across the cell, so that form may need its own periodic images. ", "HSE06": 7.22, "HISS": 6.76, "r²SCAN": 9.23}, {"member": "2.5 Å into the amorphous HfO₂ from interface 2, amorphous InGa₃Zn₂O₈ over amorphous HfO₂ (at Hf151, which was bonded to six O)", "note": "In HSE06 these atoms have left their sites in the clean stack, by up to 2.1 Å: in charge +3, +2, +1 and 0, O230. The energies and levels of such a charge include that rearrangement. In HSE06's charge 0 the stack has rebonded well beyond the defect, and an atom over 5 Å away has moved by over 1 Å. Its energy and levels include that rearrangement. In HSE06's charge +3, +2 and 0 the stack's own anions have bonded to each other (O106–O192 and O192–O200), which takes two holes. A level that makes such a bond may be the stack's own, and the search reaches it beside only some defects. A cell of twice the area moves HSE06's energy of charge 0 by -0.37 eV and −1 by -0.16 eV, so the values aren't converged to better than that. In a cell of twice the area, charge 0 relaxed to other bonds, which is part of its change there.", "HSE06": 5.48, "HISS": 4.87, "r²SCAN": 7.73}, {"member": "1.3 Å into the amorphous HfO₂ from interface 2, amorphous InGa₃Zn₂O₈ over amorphous HfO₂ (at Hf149, which was bonded to six O)", "note": "In HSE06's charge +2 the stack's own anions have bonded to each other (O61–O207 and O183–O246), which takes two holes. A level that makes such a bond may be the stack's own, and the search reaches it beside only some defects. A cell of twice the area moves HSE06's energy of charge +2 by +0.16 eV and −2 by -0.16 eV, so the values aren't converged to better than that.", "HSE06": 6.58, "HISS": 5.99}, {"member": "0.9 Å into the amorphous HfO₂ from interface 2, amorphous InGa₃Zn₂O₈ over amorphous HfO₂ (at Hf169, which was bonded to six O)", "note": "In HSE06 these atoms have left their sites in the clean stack, by up to 2.3 Å: in charge +2 and +1, O62. The energies and levels of such a charge include that rearrangement. In charge +1 the atoms ended in different forms in HSE06 and r²SCAN, so part of their difference is one of structure. In HSE06's charge +2 and 0 the stack's own anions have bonded to each other (O62–O98 and O186–O230), which takes two holes. A level that makes such a bond may be the stack's own, and the search reaches it beside only some defects. A cell of twice the area moves HSE06's energy of charge +1 by +0.28 eV, so the values aren't converged to better than that. In HSE06's charge +2 the atoms that have moved or rebonded reach nearly or right across the cell, so that form may need its own periodic images. ", "HSE06": 7.3, "HISS": 6.78, "r²SCAN": 9.43}], "agreement": {"margin": 0.05, "all methods": {"on_each_member's_sign": {"agree": 4, "disagree": 0}, "on_each_pair's_order": {"agree": 5, "disagree": 0, "too_close_to_tell": 1}}, "HISS against HSE06": {"on_each_member's_sign": {"agree": 4, "disagree": 0}, "on_each_pair's_order": {"agree": 5, "disagree": 0, "too_close_to_tell": 1}, "mean_difference": -0.545, "mean_absolute_difference_as_percent_of_the_mean_size": 8.2, "mean_absolute_difference_in_changes_between_members_as_percent_of_their_mean_size": 8.5}, "r²SCAN against HSE06": {"on_each_member's_sign": {"agree": 3, "disagree": 0}, "on_each_pair's_order": {"agree": 3, "disagree": 0}, "mean_difference": 2.13, "mean_absolute_difference_as_percent_of_the_mean_size": 32.0, "mean_absolute_difference_in_changes_between_members_as_percent_of_their_mean_size": 13.2}}}, {"quantity": "the formation energy of charge +1, in eV, with atoms exchanged with their elements and the Fermi level at the valence edge of amorphous InGa₃Zn₂O₈", "methods_and_checks": ["Plane-wave PAW DFT, with waves that fade out about a cutoff of 510 eV and end at 561, the one k-point (¼, ¼, ¼) and 0.01 eV of Gaussian smearing. The meta-GGA r²SCAN and the screened hybrid HSE06 each relaxed all the atoms, at a fixed lattice. Each cell is a periodic stack of 200 to 350 atoms or so, and a charge's images are corrected for in a model of layered dielectrics. Each charge has the lowest form that a search found near that site with the charge kept at the defect. Where a level lies outside the stack's gap, one of its charges is only metastable, and may lie several eV over a form that gives its carrier to the bands. A layer's band edges are calculated apart, in the same functional on a k-mesh, and lined up by the potential at its inner atoms. They are the bulk material's, and lack a thin layer's confinement, though a monolayer's are those of the lone sheet. A crystal's have r²SCAN's shift from spin–orbit coupling, which nothing else has, and a glass's lie in the tails of its bands. Against 10 measured levels of dangling bonds at Si and SiC under SiO₂, HSE06 was 0.58 eV off on average (28% of the gap). That failed our check, as it did no better between like cases than predicting no change. On Si its +1/0 levels were on average 0.31 eV too low (28%), and its 0/−1 levels 0.13 eV too high (12%). On SiC those of a C adatom over a second-layer C, which may not be the measured centre, were 2.01 eV too high (62%). Against 46 measured levels of main-group defects in bulk crystals, placed in the middle of such stacks' channels, HSE06 gave a value for 43, and was 0.13 eV off on average (7% of the gap). That missed our marks, but beat predicting no change between like cases. Against 24 measured levels of transition metals placed likewise, HSE06 was 0.18 eV off on average (13% of the gap). That passed our check. Against 9 measured levels in insulators, which are less surely assigned, HSE06 gave a value for 7, and was 0.54 eV off on average (8% of the insulator's calculated gap), mostly too low. That missed our marks, but beat predicting no change between like cases. Against 36 measured valence offsets at insulators, HSE06 was 0.73 eV off on average (36% of their size), mostly too low. That missed our marks, but beat predicting no change between like cases. HSE06's isotropic hyperfine couplings were a median of 22% from 9 measured ones. That missed our marks, but beat predicting no change between like cases."], "members": [{"member": "5.6 Å into the amorphous HfO₂ from interface 2, amorphous InGa₃Zn₂O₈ over amorphous HfO₂ (at Hf153, which was bonded to seven O)", "note": "In HSE06's charge 0, −1 and −2 the stack has rebonded well beyond the defect, and an atom over 5 Å away has moved by over 1 Å. Its energy and levels include that rearrangement. In HSE06's charge +2 and 0 the stack's own anions have bonded to each other (O97–O127 and O184–O202), which takes two holes. A level that makes such a bond may be the stack's own, and the search reaches it beside only some defects. A cell of twice the area moves HSE06's energy of charge +2 by +0.44 eV and +1 by +0.21 eV, so the values aren't converged to better than that. In a cell of twice the area, charge −1 relaxed to other bonds, which is part of its change there. In HSE06's charge 0 the atoms that have moved or rebonded reach nearly or right across the cell, so that form may need its own periodic images. ", "HSE06": 8.51, "HISS": 8.66, "r²SCAN": 9.36}, {"member": "2.5 Å into the amorphous HfO₂ from interface 2, amorphous InGa₃Zn₂O₈ over amorphous HfO₂ (at Hf151, which was bonded to six O)", "note": "In HSE06 these atoms have left their sites in the clean stack, by up to 2.1 Å: in charge +3, +2, +1 and 0, O230. The energies and levels of such a charge include that rearrangement. In HSE06's charge 0 the stack has rebonded well beyond the defect, and an atom over 5 Å away has moved by over 1 Å. Its energy and levels include that rearrangement. In HSE06's charge +3, +2 and 0 the stack's own anions have bonded to each other (O106–O192 and O192–O200), which takes two holes. A level that makes such a bond may be the stack's own, and the search reaches it beside only some defects. A cell of twice the area moves HSE06's energy of charge 0 by -0.37 eV and −1 by -0.16 eV, so the values aren't converged to better than that. In a cell of twice the area, charge 0 relaxed to other bonds, which is part of its change there.", "HSE06": 7.19, "HISS": 7.05, "r²SCAN": 8.4}, {"member": "1.3 Å into the amorphous HfO₂ from interface 2, amorphous InGa₃Zn₂O₈ over amorphous HfO₂ (at Hf149, which was bonded to six O)", "note": "In HSE06's charge +2 the stack's own anions have bonded to each other (O61–O207 and O183–O246), which takes two holes. A level that makes such a bond may be the stack's own, and the search reaches it beside only some defects. A cell of twice the area moves HSE06's energy of charge +2 by +0.16 eV and −2 by -0.16 eV, so the values aren't converged to better than that.", "HSE06": 9.21, "HISS": 9.42}, {"member": "0.9 Å into the amorphous HfO₂ from interface 2, amorphous InGa₃Zn₂O₈ over amorphous HfO₂ (at Hf169, which was bonded to six O)", "note": "In HSE06 these atoms have left their sites in the clean stack, by up to 2.3 Å: in charge +2 and +1, O62. The energies and levels of such a charge include that rearrangement. In charge +1 the atoms ended in different forms in HSE06 and r²SCAN, so part of their difference is one of structure. In HSE06's charge +2 and 0 the stack's own anions have bonded to each other (O62–O98 and O186–O230), which takes two holes. A level that makes such a bond may be the stack's own, and the search reaches it beside only some defects. A cell of twice the area moves HSE06's energy of charge +1 by +0.28 eV, so the values aren't converged to better than that. In HSE06's charge +2 the atoms that have moved or rebonded reach nearly or right across the cell, so that form may need its own periodic images. ", "HSE06": 8.27, "HISS": 8.3, "r²SCAN": 9.38}], "agreement": {"margin": 0.05, "all methods": {"on_each_member's_sign": {"agree": 4, "disagree": 0}, "on_each_pair's_order": {"agree": 5, "disagree": 0, "too_close_to_tell": 1}}, "HISS against HSE06": {"on_each_member's_sign": {"agree": 4, "disagree": 0}, "on_each_pair's_order": {"agree": 6, "disagree": 0}, "mean_difference": 0.0625, "mean_absolute_difference_as_percent_of_the_mean_size": 1.6, "mean_absolute_difference_in_changes_between_members_as_percent_of_their_mean_size": 18.6}, "r²SCAN against HSE06": {"on_each_member's_sign": {"agree": 3, "disagree": 0}, "on_each_pair's_order": {"agree": 2, "disagree": 0, "too_close_to_tell": 1}, "mean_difference": 1.06, "mean_absolute_difference_as_percent_of_the_mean_size": 13.2, "mean_absolute_difference_in_changes_between_members_as_percent_of_their_mean_size": 27.3}}}, {"quantity": "the formation energy of charge 0, in eV, with atoms exchanged with their elements", "methods_and_checks": ["Plane-wave PAW DFT, with waves that fade out about a cutoff of 510 eV and end at 561, the one k-point (¼, ¼, ¼) and 0.01 eV of Gaussian smearing. The meta-GGA r²SCAN and the screened hybrid HSE06 each relaxed all the atoms, at a fixed lattice. Each cell is a periodic stack of 200 to 350 atoms or so, and a charge's images are corrected for in a model of layered dielectrics. Each charge has the lowest form that a search found near that site with the charge kept at the defect. Where a level lies outside the stack's gap, one of its charges is only metastable, and may lie several eV over a form that gives its carrier to the bands. A layer's band edges are calculated apart, in the same functional on a k-mesh, and lined up by the potential at its inner atoms. They are the bulk material's, and lack a thin layer's confinement, though a monolayer's are those of the lone sheet. A crystal's have r²SCAN's shift from spin–orbit coupling, which nothing else has, and a glass's lie in the tails of its bands. Against 10 measured levels of dangling bonds at Si and SiC under SiO₂, HSE06 was 0.58 eV off on average (28% of the gap). That failed our check, as it did no better between like cases than predicting no change. On Si its +1/0 levels were on average 0.31 eV too low (28%), and its 0/−1 levels 0.13 eV too high (12%). On SiC those of a C adatom over a second-layer C, which may not be the measured centre, were 2.01 eV too high (62%). Against 46 measured levels of main-group defects in bulk crystals, placed in the middle of such stacks' channels, HSE06 gave a value for 43, and was 0.13 eV off on average (7% of the gap). That missed our marks, but beat predicting no change between like cases. Against 24 measured levels of transition metals placed likewise, HSE06 was 0.18 eV off on average (13% of the gap). That passed our check. Against 9 measured levels in insulators, which are less surely assigned, HSE06 gave a value for 7, and was 0.54 eV off on average (8% of the insulator's calculated gap), mostly too low. That missed our marks, but beat predicting no change between like cases. Against 36 measured valence offsets at insulators, HSE06 was 0.73 eV off on average (36% of their size), mostly too low. That missed our marks, but beat predicting no change between like cases. HSE06's isotropic hyperfine couplings were a median of 22% from 9 measured ones. That missed our marks, but beat predicting no change between like cases."], "members": [{"member": "5.6 Å into the amorphous HfO₂ from interface 2, amorphous InGa₃Zn₂O₈ over amorphous HfO₂ (at Hf153, which was bonded to seven O)", "note": "In HSE06's charge 0, −1 and −2 the stack has rebonded well beyond the defect, and an atom over 5 Å away has moved by over 1 Å. Its energy and levels include that rearrangement. In HSE06's charge +2 and 0 the stack's own anions have bonded to each other (O97–O127 and O184–O202), which takes two holes. A level that makes such a bond may be the stack's own, and the search reaches it beside only some defects. A cell of twice the area moves HSE06's energy of charge +2 by +0.44 eV and +1 by +0.21 eV, so the values aren't converged to better than that. In a cell of twice the area, charge −1 relaxed to other bonds, which is part of its change there. In HSE06's charge 0 the atoms that have moved or rebonded reach nearly or right across the cell, so that form may need its own periodic images. ", "HSE06": 9.04, "HISS": 9.47, "r²SCAN": 9.2}, {"member": "2.5 Å into the amorphous HfO₂ from interface 2, amorphous InGa₃Zn₂O₈ over amorphous HfO₂ (at Hf151, which was bonded to six O)", "note": "In HSE06 these atoms have left their sites in the clean stack, by up to 2.1 Å: in charge +3, +2, +1 and 0, O230. The energies and levels of such a charge include that rearrangement. In HSE06's charge 0 the stack has rebonded well beyond the defect, and an atom over 5 Å away has moved by over 1 Å. Its energy and levels include that rearrangement. In HSE06's charge +3, +2 and 0 the stack's own anions have bonded to each other (O106–O192 and O192–O200), which takes two holes. A level that makes such a bond may be the stack's own, and the search reaches it beside only some defects. A cell of twice the area moves HSE06's energy of charge 0 by -0.37 eV and −1 by -0.16 eV, so the values aren't converged to better than that. In a cell of twice the area, charge 0 relaxed to other bonds, which is part of its change there.", "HSE06": 8.0, "HISS": 8.37, "r²SCAN": 8.32}, {"member": "1.3 Å into the amorphous HfO₂ from interface 2, amorphous InGa₃Zn₂O₈ over amorphous HfO₂ (at Hf149, which was bonded to six O)", "note": "In HSE06's charge +2 the stack's own anions have bonded to each other (O61–O207 and O183–O246), which takes two holes. A level that makes such a bond may be the stack's own, and the search reaches it beside only some defects. A cell of twice the area moves HSE06's energy of charge +2 by +0.16 eV and −2 by -0.16 eV, so the values aren't converged to better than that.", "HSE06": 9.82, "HISS": 10.38, "r²SCAN": 9.63}, {"member": "0.9 Å into the amorphous HfO₂ from interface 2, amorphous InGa₃Zn₂O₈ over amorphous HfO₂ (at Hf169, which was bonded to six O)", "note": "In HSE06 these atoms have left their sites in the clean stack, by up to 2.3 Å: in charge +2 and +1, O62. The energies and levels of such a charge include that rearrangement. In charge +1 the atoms ended in different forms in HSE06 and r²SCAN, so part of their difference is one of structure. In HSE06's charge +2 and 0 the stack's own anions have bonded to each other (O62–O98 and O186–O230), which takes two holes. A level that makes such a bond may be the stack's own, and the search reaches it beside only some defects. A cell of twice the area moves HSE06's energy of charge +1 by +0.28 eV, so the values aren't converged to better than that. In HSE06's charge +2 the atoms that have moved or rebonded reach nearly or right across the cell, so that form may need its own periodic images. ", "HSE06": 8.38, "HISS": 8.82, "r²SCAN": 8.62}], "agreement": {"margin": 0.05, "all methods": {"on_each_member's_sign": {"agree": 4, "disagree": 0}, "on_each_pair's_order": {"agree": 6, "disagree": 0}}, "HISS against HSE06": {"on_each_member's_sign": {"agree": 4, "disagree": 0}, "on_each_pair's_order": {"agree": 6, "disagree": 0}, "mean_difference": 0.45, "mean_absolute_difference_as_percent_of_the_mean_size": 5.1, "mean_absolute_difference_in_changes_between_members_as_percent_of_their_mean_size": 9.5}, "r²SCAN against HSE06": {"on_each_member's_sign": {"agree": 4, "disagree": 0}, "on_each_pair's_order": {"agree": 6, "disagree": 0}, "mean_difference": 0.132, "mean_absolute_difference_as_percent_of_the_mean_size": 2.6, "mean_absolute_difference_in_changes_between_members_as_percent_of_their_mean_size": 26.3}}}, {"quantity": "the formation energy of charge −1, in eV, with atoms exchanged with their elements and the Fermi level at the valence edge of amorphous InGa₃Zn₂O₈", "methods_and_checks": ["Plane-wave PAW DFT, with waves that fade out about a cutoff of 510 eV and end at 561, the one k-point (¼, ¼, ¼) and 0.01 eV of Gaussian smearing. The meta-GGA r²SCAN and the screened hybrid HSE06 each relaxed all the atoms, at a fixed lattice. Each cell is a periodic stack of 200 to 350 atoms or so, and a charge's images are corrected for in a model of layered dielectrics. Each charge has the lowest form that a search found near that site with the charge kept at the defect. Where a level lies outside the stack's gap, one of its charges is only metastable, and may lie several eV over a form that gives its carrier to the bands. A layer's band edges are calculated apart, in the same functional on a k-mesh, and lined up by the potential at its inner atoms. They are the bulk material's, and lack a thin layer's confinement, though a monolayer's are those of the lone sheet. A crystal's have r²SCAN's shift from spin–orbit coupling, which nothing else has, and a glass's lie in the tails of its bands. Against 10 measured levels of dangling bonds at Si and SiC under SiO₂, HSE06 was 0.58 eV off on average (28% of the gap). That failed our check, as it did no better between like cases than predicting no change. On Si its +1/0 levels were on average 0.31 eV too low (28%), and its 0/−1 levels 0.13 eV too high (12%). On SiC those of a C adatom over a second-layer C, which may not be the measured centre, were 2.01 eV too high (62%). Against 46 measured levels of main-group defects in bulk crystals, placed in the middle of such stacks' channels, HSE06 gave a value for 43, and was 0.13 eV off on average (7% of the gap). That missed our marks, but beat predicting no change between like cases. Against 24 measured levels of transition metals placed likewise, HSE06 was 0.18 eV off on average (13% of the gap). That passed our check. Against 9 measured levels in insulators, which are less surely assigned, HSE06 gave a value for 7, and was 0.54 eV off on average (8% of the insulator's calculated gap), mostly too low. That missed our marks, but beat predicting no change between like cases. Against 36 measured valence offsets at insulators, HSE06 was 0.73 eV off on average (36% of their size), mostly too low. That missed our marks, but beat predicting no change between like cases. HSE06's isotropic hyperfine couplings were a median of 22% from 9 measured ones. That missed our marks, but beat predicting no change between like cases."], "members": [{"member": "5.6 Å into the amorphous HfO₂ from interface 2, amorphous InGa₃Zn₂O₈ over amorphous HfO₂ (at Hf153, which was bonded to seven O)", "note": "In HSE06's charge 0, −1 and −2 the stack has rebonded well beyond the defect, and an atom over 5 Å away has moved by over 1 Å. Its energy and levels include that rearrangement. In HSE06's charge +2 and 0 the stack's own anions have bonded to each other (O97–O127 and O184–O202), which takes two holes. A level that makes such a bond may be the stack's own, and the search reaches it beside only some defects. A cell of twice the area moves HSE06's energy of charge +2 by +0.44 eV and +1 by +0.21 eV, so the values aren't converged to better than that. In a cell of twice the area, charge −1 relaxed to other bonds, which is part of its change there. In HSE06's charge 0 the atoms that have moved or rebonded reach nearly or right across the cell, so that form may need its own periodic images. ", "HSE06": 10.6, "HISS": 11.67, "r²SCAN": 9.63}, {"member": "2.5 Å into the amorphous HfO₂ from interface 2, amorphous InGa₃Zn₂O₈ over amorphous HfO₂ (at Hf151, which was bonded to six O)", "note": "In HSE06 these atoms have left their sites in the clean stack, by up to 2.1 Å: in charge +3, +2, +1 and 0, O230. The energies and levels of such a charge include that rearrangement. In HSE06's charge 0 the stack has rebonded well beyond the defect, and an atom over 5 Å away has moved by over 1 Å. Its energy and levels include that rearrangement. In HSE06's charge +3, +2 and 0 the stack's own anions have bonded to each other (O106–O192 and O192–O200), which takes two holes. A level that makes such a bond may be the stack's own, and the search reaches it beside only some defects. A cell of twice the area moves HSE06's energy of charge 0 by -0.37 eV and −1 by -0.16 eV, so the values aren't converged to better than that. In a cell of twice the area, charge 0 relaxed to other bonds, which is part of its change there.", "HSE06": 10.38, "HISS": 11.22, "r²SCAN": 9.52}, {"member": "1.3 Å into the amorphous HfO₂ from interface 2, amorphous InGa₃Zn₂O₈ over amorphous HfO₂ (at Hf149, which was bonded to six O)", "note": "In HSE06's charge +2 the stack's own anions have bonded to each other (O61–O207 and O183–O246), which takes two holes. A level that makes such a bond may be the stack's own, and the search reaches it beside only some defects. A cell of twice the area moves HSE06's energy of charge +2 by +0.16 eV and −2 by -0.16 eV, so the values aren't converged to better than that.", "HSE06": 11.03, "HISS": 12.02, "r²SCAN": 10.06}, {"member": "0.9 Å into the amorphous HfO₂ from interface 2, amorphous InGa₃Zn₂O₈ over amorphous HfO₂ (at Hf169, which was bonded to six O)", "note": "In HSE06 these atoms have left their sites in the clean stack, by up to 2.3 Å: in charge +2 and +1, O62. The energies and levels of such a charge include that rearrangement. In charge +1 the atoms ended in different forms in HSE06 and r²SCAN, so part of their difference is one of structure. In HSE06's charge +2 and 0 the stack's own anions have bonded to each other (O62–O98 and O186–O230), which takes two holes. A level that makes such a bond may be the stack's own, and the search reaches it beside only some defects. A cell of twice the area moves HSE06's energy of charge +1 by +0.28 eV, so the values aren't converged to better than that. In HSE06's charge +2 the atoms that have moved or rebonded reach nearly or right across the cell, so that form may need its own periodic images. ", "HSE06": 10.44, "HISS": 11.53, "r²SCAN": 9.4}], "agreement": {"margin": 0.05, "all methods": {"on_each_member's_sign": {"agree": 4, "disagree": 0}, "on_each_pair's_order": {"agree": 5, "disagree": 1}}, "HISS against HSE06": {"on_each_member's_sign": {"agree": 4, "disagree": 0}, "on_each_pair's_order": {"agree": 6, "disagree": 0}, "mean_difference": 0.998, "mean_absolute_difference_as_percent_of_the_mean_size": 9.4, "mean_absolute_difference_in_changes_between_members_as_percent_of_their_mean_size": 39.3}, "r²SCAN against HSE06": {"on_each_member's_sign": {"agree": 4, "disagree": 0}, "on_each_pair's_order": {"agree": 5, "disagree": 1}, "mean_difference": -0.96, "mean_absolute_difference_as_percent_of_the_mean_size": 9.0, "mean_absolute_difference_in_changes_between_members_as_percent_of_their_mean_size": 25.6}}}, {"quantity": "the formation energy of charge −2, in eV, with atoms exchanged with their elements and the Fermi level at the valence edge of amorphous InGa₃Zn₂O₈", "methods_and_checks": ["Plane-wave PAW DFT, with waves that fade out about a cutoff of 510 eV and end at 561, the one k-point (¼, ¼, ¼) and 0.01 eV of Gaussian smearing. The meta-GGA r²SCAN and the screened hybrid HSE06 each relaxed all the atoms, at a fixed lattice. Each cell is a periodic stack of 200 to 350 atoms or so, and a charge's images are corrected for in a model of layered dielectrics. Each charge has the lowest form that a search found near that site with the charge kept at the defect. Where a level lies outside the stack's gap, one of its charges is only metastable, and may lie several eV over a form that gives its carrier to the bands. A layer's band edges are calculated apart, in the same functional on a k-mesh, and lined up by the potential at its inner atoms. They are the bulk material's, and lack a thin layer's confinement, though a monolayer's are those of the lone sheet. A crystal's have r²SCAN's shift from spin–orbit coupling, which nothing else has, and a glass's lie in the tails of its bands. Against 10 measured levels of dangling bonds at Si and SiC under SiO₂, HSE06 was 0.58 eV off on average (28% of the gap). That failed our check, as it did no better between like cases than predicting no change. On Si its +1/0 levels were on average 0.31 eV too low (28%), and its 0/−1 levels 0.13 eV too high (12%). On SiC those of a C adatom over a second-layer C, which may not be the measured centre, were 2.01 eV too high (62%). Against 46 measured levels of main-group defects in bulk crystals, placed in the middle of such stacks' channels, HSE06 gave a value for 43, and was 0.13 eV off on average (7% of the gap). That missed our marks, but beat predicting no change between like cases. Against 24 measured levels of transition metals placed likewise, HSE06 was 0.18 eV off on average (13% of the gap). That passed our check. Against 9 measured levels in insulators, which are less surely assigned, HSE06 gave a value for 7, and was 0.54 eV off on average (8% of the insulator's calculated gap), mostly too low. That missed our marks, but beat predicting no change between like cases. Against 36 measured valence offsets at insulators, HSE06 was 0.73 eV off on average (36% of their size), mostly too low. That missed our marks, but beat predicting no change between like cases. HSE06's isotropic hyperfine couplings were a median of 22% from 9 measured ones. That missed our marks, but beat predicting no change between like cases."], "members": [{"member": "5.6 Å into the amorphous HfO₂ from interface 2, amorphous InGa₃Zn₂O₈ over amorphous HfO₂ (at Hf153, which was bonded to seven O)", "note": "In HSE06's charge 0, −1 and −2 the stack has rebonded well beyond the defect, and an atom over 5 Å away has moved by over 1 Å. Its energy and levels include that rearrangement. In HSE06's charge +2 and 0 the stack's own anions have bonded to each other (O97–O127 and O184–O202), which takes two holes. A level that makes such a bond may be the stack's own, and the search reaches it beside only some defects. A cell of twice the area moves HSE06's energy of charge +2 by +0.44 eV and +1 by +0.21 eV, so the values aren't converged to better than that. In a cell of twice the area, charge −1 relaxed to other bonds, which is part of its change there. In HSE06's charge 0 the atoms that have moved or rebonded reach nearly or right across the cell, so that form may need its own periodic images. ", "HSE06": 11.74, "HISS": 13.23, "r²SCAN": 10.04}, {"member": "2.5 Å into the amorphous HfO₂ from interface 2, amorphous InGa₃Zn₂O₈ over amorphous HfO₂ (at Hf151, which was bonded to six O)", "note": "In HSE06 these atoms have left their sites in the clean stack, by up to 2.1 Å: in charge +3, +2, +1 and 0, O230. The energies and levels of such a charge include that rearrangement. In HSE06's charge 0 the stack has rebonded well beyond the defect, and an atom over 5 Å away has moved by over 1 Å. Its energy and levels include that rearrangement. In HSE06's charge +3, +2 and 0 the stack's own anions have bonded to each other (O106–O192 and O192–O200), which takes two holes. A level that makes such a bond may be the stack's own, and the search reaches it beside only some defects. A cell of twice the area moves HSE06's energy of charge 0 by -0.37 eV and −1 by -0.16 eV, so the values aren't converged to better than that. In a cell of twice the area, charge 0 relaxed to other bonds, which is part of its change there.", "HSE06": 11.53, "HISS": 12.88, "r²SCAN": 9.93}, {"member": "1.3 Å into the amorphous HfO₂ from interface 2, amorphous InGa₃Zn₂O₈ over amorphous HfO₂ (at Hf149, which was bonded to six O)", "note": "In HSE06's charge +2 the stack's own anions have bonded to each other (O61–O207 and O183–O246), which takes two holes. A level that makes such a bond may be the stack's own, and the search reaches it beside only some defects. A cell of twice the area moves HSE06's energy of charge +2 by +0.16 eV and −2 by -0.16 eV, so the values aren't converged to better than that.", "HSE06": 12.33, "HISS": 13.86, "r²SCAN": 10.63}, {"member": "0.9 Å into the amorphous HfO₂ from interface 2, amorphous InGa₃Zn₂O₈ over amorphous HfO₂ (at Hf169, which was bonded to six O)", "note": "In HSE06 these atoms have left their sites in the clean stack, by up to 2.3 Å: in charge +2 and +1, O62. The energies and levels of such a charge include that rearrangement. In charge +1 the atoms ended in different forms in HSE06 and r²SCAN, so part of their difference is one of structure. In HSE06's charge +2 and 0 the stack's own anions have bonded to each other (O62–O98 and O186–O230), which takes two holes. A level that makes such a bond may be the stack's own, and the search reaches it beside only some defects. A cell of twice the area moves HSE06's energy of charge +1 by +0.28 eV, so the values aren't converged to better than that. In HSE06's charge +2 the atoms that have moved or rebonded reach nearly or right across the cell, so that form may need its own periodic images. ", "HSE06": 11.78, "HISS": 13.34, "r²SCAN": 10.06}], "agreement": {"margin": 0.05, "all methods": {"on_each_member's_sign": {"agree": 4, "disagree": 0}, "on_each_pair's_order": {"agree": 5, "disagree": 0, "too_close_to_tell": 1}}, "HISS against HSE06": {"on_each_member's_sign": {"agree": 4, "disagree": 0}, "on_each_pair's_order": {"agree": 5, "disagree": 0, "too_close_to_tell": 1}, "mean_difference": 1.48, "mean_absolute_difference_as_percent_of_the_mean_size": 12.5, "mean_absolute_difference_in_changes_between_members_as_percent_of_their_mean_size": 27.5}, "r²SCAN against HSE06": {"on_each_member's_sign": {"agree": 4, "disagree": 0}, "on_each_pair's_order": {"agree": 5, "disagree": 0, "too_close_to_tell": 1}, "mean_difference": -1.68, "mean_absolute_difference_as_percent_of_the_mean_size": 14.2, "mean_absolute_difference_in_changes_between_members_as_percent_of_their_mean_size": 14.8}}}]}